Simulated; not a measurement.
{"formula": "CsPt4O8", "space_group": "R-3m", "property": "relaxed structure and formation energy", "method": {"name": "r²SCAN", "program": "our DFT code", "known_error": "On oxides and halides in our tests, it missed measured formation enthalpies by 0.07 eV per atom and volumes by 1% on average. Its competing phases and elements may have used any of our builds. Put on one zero, their energies agreed within 0.13 meV per atom in nine of ten, but about one magnetic run in fifty ended in another state."}, "notes": ["A learned potential took the relaxation's first steps, and DFT finished it. No distortion of lower symmetry was looked for, except any that an order of spins or orbitals brings, so the crystal may be unstable against one.", "The values with spin–orbit coupling rest on a further run, with no atom moved and the spins started along c. All the others leave it out. In our tests on six compounds, our DFT code and VASP differed by 0.01 eV per atom on average in the coupling's effect on the formation energy.", "The hull is built from a list of measured and predicted phases of these elements, in the same method. Most of those were relaxed by a learned potential and then loosely by DFT, which in a few left the potential's cell as it was.", "In our tests the cohesive energies of 22 transition metals missed by 0.4 eV per atom on average, and a compound carries its elements' errors in proportion.", "The states at the Fermi level are averaged over about 0.1 eV.", "A label such as Pt1 counts that element's sites, in the structure's order.", "The formation energy is relative to bcc Cs, fcc Pt and O₂ molecules.", "Our list of phases has no other structure of this formula, so none was compared.", "Without a U, r²SCAN can turn an insulating oxide or halide with moments into a metal.", "r²SCAN can give a metal moments that are too large, or that the real one lacks, and can choose the wrong order."], "caution": "Some of these results are doubtful; see the notes after them.", "values": {"formation_energy_eV_per_atom": -0.723, "energy_above_hull_meV_per_atom": 37, "cohesive_energy_eV_per_atom": 4.27, "band_gap_eV": 0.0, "states_at_fermi_level_per_eV_per_atom": 0.53, "unenhanced_sommerfeld_coefficient_mJ_per_K2_per_mol_of_atoms": 1.25, "density_g_per_cm3": 7.16, "volume_Å3_per_atom": 18.57, "magnetic_order": "ferromagnetic", "kind_of_order_is_decided_in_this_method": false, "net_moment_μB_per_formula_unit": 1.0, "formation_energy_with_spin_orbit_eV_per_atom": -0.744, "band_gap_with_spin_orbit_eV": 0.0, "states_at_fermi_level_with_spin_orbit_per_eV_per_atom": 0.54, "dimensions_of_bonding": 3, "is_polar": false, "nearest_neighbours_Å": {"Pt–O": 2.03, "Cs–O": 3.14}, "neighbours": {"Cs": "6 O at 3.14 Å", "Pt1": "6 O at 2.03 Å [PtO₆ octahedron, angles 81 to 99°]", "Pt2": "6 O (2 at 2.03 and 4 at 2.07 Å) [PtO₆ octahedron, angles 79 to 101°]", "O1": "3 Pt at 2.03 Å", "O2": "3 Pt (1 at 2.03 and 2 at 2.07 Å) and 1 Cs at 3.14 Å"}, "shortest_distances_of_other_pairs_Å": {"Pt–Pt": 3.16, "Cs–Pt": 3.94}, "lowest_mixture_of_other_formulas": [{"formula": "PtO2", "space_group": "Pnnm", "share_of_atoms": 0.75, "formation_energy_eV_per_atom": -0.625, "structure_is_from": "the Materials Project"}, {"formula": "Cs4Pt3O6", "space_group": "C2/m", "share_of_atoms": 0.25, "formation_energy_eV_per_atom": -1.165, "structure_is_by_analogy": true}], "energy_above_that_mixture_meV_per_atom": 37}, "structure": {"cell": {"a": 6.313, "c": 20.982}, "sites": [["Cs", "3a", 0, 0, 0], ["Pt", "3b", 0, 0, 0.5], ["Pt", "9d", 0.5, 0, 0.5], ["O", "6c", 0, 0, 0.2098], ["O", "18h", 0.1638, 0.8362, 0.5458]], "relaxed_in": "r²SCAN", "before_relaxation": {"source": "a calculated one from the Alexandria database", "space_group": "R-3m", "cell": {"a": 6.414, "c": 21.199}, "sites": [["Cs", "3a", 0, 0, 0], ["Pt", "3b", 0, 0, 0.5], ["Pt", "9d", 0.5, 0, 0.5], ["O", "6c", 0, 0, 0.2109], ["O", "18h", 0.1666, 0.8334, 0.5449]]}}, "notes_on_the_results": {"notes": ["Through its 6 O, each Pt shares edges with 6 Pt. That count leaves out Cs.", "The relaxed crystal is itself among the listed phases, one from Alexandria.", "The magnetic order is undecided, since the lowest states are too close to rank with confidence.", "Its Fermi level lies about 0.1 eV above a gap of about 1.8 eV, with 1 electron between them for every 13 atoms."]}, "run_times": {"relaxation_and_ground_state": ["The learned potential PET-MAD, first guess at the structure, which DFT may not use (13 atoms): 11 s on 4 vCPUs (Intel Xeon).", "Our DFT code, r²SCAN single point, 12 runs: from 7 s (13 atoms, 108 k-points, light settings) to 86 s (26 atoms, 54 k-points, spin-polarised, light settings) on 4 vCPUs, summing to 5.1 min.", "Our DFT code, r²SCAN single point (13 atoms, 8×8×8 k-mesh, spin-polarised): 18 s on 16 vCPUs (AMD EPYC).", "Our DFT code, r²SCAN single point (26 atoms, 256 k-points, spin-polarised): 3 s on one H100 GPU.", "Our DFT code, r²SCAN relaxation (13 atoms, 196 k-points, spin-polarised, 12 steps): 57 s on 4 vCPUs (AMD EPYC 9R45).", "Our DFT code, r²SCAN single point with band energies, 3 runs (13 atoms, 8×8×8 k-mesh, spin-polarised): from 17 s (bands at 31 k-points) to 31 s (bands at 137 k-points) on 16 vCPUs (Intel Xeon), summing to 72 s.", "Our DFT code, r²SCAN single point with density of states (13 atoms, 108 k-points, 864-point k-mesh for the density of states, spin-polarised): 15 s on 16 vCPUs (Intel Xeon).", "Our DFT code, r²SCAN+SOC single point with density of states (13 atoms, 108 k-points, 864-point k-mesh for the density of states): 39 s on 16 vCPUs (Intel Xeon).", "Together these used 63 vCPU-minutes and 3 s of an H100."]}}